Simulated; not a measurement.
{"formula": "K2VTe3O12", "space_group": "R-3m", "property": "altermagnetism and spin splitting", "method": {"name": "r²SCAN", "program": "dft", "known_error": "Its classing of a given order agreed with a second analysis for all 137 antiferromagnets in our tests, so it is as sure as the calculated order and structure."}, "notes": ["These values belong to the calculated collinear order, which may well not be the real one, and another order would have others.", "In the calculated order, spins are opposed in all of the V–V pairs at 7.04 Å and in none at 7.17 Å. The real crystal's pattern can be another.", "The values leave out spin–orbit coupling.", "The remaining notes are on the crystal's structure and ground state.", "r²SCAN can choose the wrong magnetic order, or give one to a crystal that really has none."], "caution": "The crystal's structure or ground state is in some doubt; see the notes after the results.", "structure": {"cell": {"a": 7.168, "c": 17.091}, "sites": [["K", "6c", 0, 0, 0.3661], ["V", "3a", 0, 0, 0], ["Te", "9d", 0.5, 0, 0.5], ["O", "18h", 0.1292, 0.8708, 0.9397], ["O", "18h", 0.1316, 0.8684, 0.1938]], "relaxed_in": "r²SCAN", "starting_structure": "a calculated one from the Alexandria database"}, "values": {"is_altermagnet": false, "largest_spin_moment_within_a_sphere_μB": 0.73}, "ground_state": {"method": "r²SCAN", "program": "dft", "energy_above_hull_meV_per_atom": 2, "magnetic_order": "antiferromagnetic"}, "notes_on_the_results": {"notes": ["It isn't an altermagnet, since a translation takes one spin's atoms to the other's, which makes the two spins' bands the same at every k-point. None of the orders that were searched is one.", "The remaining notes are on the crystal's structure and ground state.", "The spins lie 7.0 Å or more apart and hardly couple, so they would be paramagnetic at all but the lowest temperatures.", "Without a U, the gap in r²SCAN of a compound with moments on an open d shell can be several times too narrow."]}}